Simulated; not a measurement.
{"formula": "OsC3O3Cl2", "space_group": "C2/m", "property": "spin–orbit splittings at the band edges", "method": {"name": "r²SCAN with spin–orbit coupling", "program": "dft", "known_error": "In our tests on 11 semiconductors with no atom heavier than tellurium, r²SCAN's split-off energies were typically 5% under the measured ones (in Carrier and Wei, arXiv:cond-mat/0403409), while its gaps are usually too narrow, and its spin splittings have had only one test against measurement (Sakano et al., arXiv:1205.3005)."}, "notes": ["The bands, and so the gap, were made self-consistent with spin–orbit coupling, with no atom moved.", "The crystal has an inversion, which with time reversal keeps every level twofold, so no band's spins are split.", "Coordinates of k are in the reciprocal axes of the conventional cell.", "The remaining notes are on the crystal's structure and ground state.", "In a crystal of molecules, the gap in r²SCAN+rVV10 was typically 35 to 45% narrower than by G₀W₀ in our tests."], "values": {"r²SCAN_gap_without_the_coupling_eV": 3.13, "r²SCAN_gap_with_the_coupling_eV": 3.06, "valence_top_at": "zone-boundary point k = (0, 0, 0.5)", "conduction_bottom_at": "zone-boundary point k = (0, 0, 0.5)", "valence_spin_splitting_meV": 0, "valence_spin_splitting_coefficient_α_eV_Å": 0, "conduction_spin_splitting_meV": 0, "conduction_spin_splitting_coefficient_α_eV_Å": 0}, "structure": {"cell": {"a": 10.194, "b": 7.151, "c": 9.109, "beta": 105.38}, "sites": [["Os", "4i", 0.062, 0, 0.2088], ["C", "4i", 0.2472, 0, 0.2019], ["C", "8j", 0.0963, 0.1894, 0.3571], ["O", "4i", 0.3598, 0, 0.2061], ["O", "8j", 0.1144, 0.3059, 0.4455], ["Cl", "4g", 0, 0.2287, 0], ["Cl", "4i", 0.1749, 0, 0.7886]], "relaxed_in": "r²SCAN+rVV10", "starting_structure": "a guess, made by putting other elements into another crystal's structure, and relaxing or resizing it with learned potentials"}, "ground_state": {"method": "r²SCAN+rVV10", "program": "dft", "energy_above_hull_meV_per_atom": 29, "magnetic_order": "none"}, "notes_on_the_results": {"notes": ["Without the coupling, neither edge is a threefold level that lies clear of the other bands, so no split-off energy is given."]}, "run_times": {"this_property": ["r²SCAN single point (18 atoms, 30 k-points): 11 s on 4 vCPUs (Intel Xeon).", "r²SCAN single point (18 atoms, 128 k-points): 13 s on 16 vCPUs (Intel Xeon).", "r²SCAN single point with band energies (18 atoms, 30 k-points, bands at 75 k-points): 9 s on 16 vCPUs (Intel Xeon).", "r²SCAN single point with band energies (18 atoms, 30 k-points, bands at 26 k-points): 16 s on 4 vCPUs (Intel Xeon).", "r²SCAN+SOC single point with band energies (18 atoms, 30 k-points, with a search for the band edges over many further k-points): 35 s on 16 vCPUs (Intel Xeon).", "Together these used 17 vCPU-minutes."]}}